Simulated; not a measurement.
{"formula": "Sr6BiO8", "space_group": "Fm-3m", "property": "relaxed structure and formation energy", "method": {"name": "r²SCAN", "program": "dft", "known_error": "On oxides and halides in our tests, it missed measured formation enthalpies by 0.07 eV per atom and volumes by 1% on average. Its competing phases and elements may have used one too. Put on one zero, their energies agreed within 0.13 meV per atom in nine of ten, but about one magnetic run in fifty ended in another state."}, "notes": ["A learned potential took the relaxation's first steps, and DFT finished it. No distortion of lower symmetry was looked for, except any that an order of spins or orbitals brings, so the crystal may be unstable against one.", "The values with spin–orbit coupling rest on a further run, with no atom moved and the spins started along c. All the others leave it out. In our tests on four compounds of Pb, formation energies lay 0.12 eV per atom below measured enthalpies on average without the coupling, and 0.03 below with it.", "The hull is built from a list of measured and predicted phases of these elements, in the same method. Most of those were relaxed by a learned potential and then loosely by DFT, which in a few left the potential's cell as it was.", "Without spin–orbit coupling, which lowers free atoms of Tl, Pb, Bi and Po, the cohesive energy is too high.", "The states at the Fermi level are averaged over about 0.1 eV.", "A label such as O1 counts that element's sites, in the structure's order.", "No start had opposed spins.", "The formation energy is relative to fcc Sr (ferromagnetic in r²SCAN, unlike the real metal; the moments lower it by about 8 meV per atom), rhombohedral Bi and O₂ molecules.", "Our list of phases has no other structure of this formula, so none was compared.", "Without a U, r²SCAN can turn an insulating oxide or halide with moments into a metal.", "r²SCAN can give a metal moments that are too large, or that the real one lacks, and can choose the wrong order."], "caution": "Some of these results are doubtful; see the notes after them.", "values": {"formation_energy_eV_per_atom": -2.625, "energy_above_hull_meV_per_atom": 34, "cohesive_energy_eV_per_atom": 5.01, "band_gap_eV": 0.0, "states_at_fermi_level_per_eV_per_atom": 0.2, "unenhanced_sommerfeld_coefficient_mJ_per_K2_per_mol_of_atoms": 0.46, "density_g_per_cm3": 5.33, "volume_Å3_per_atom": 17.93, "magnetic_order": "ferromagnetic", "kind_of_order_is_decided_in_this_method": false, "net_moment_μB_per_formula_unit": 0.62, "formation_energy_with_spin_orbit_eV_per_atom": -2.594, "band_gap_with_spin_orbit_eV": 0.0, "states_at_fermi_level_with_spin_orbit_per_eV_per_atom": 0.19, "dimensions_of_bonding": 3, "is_polar": false, "nearest_neighbours_Å": {"Bi–O": 2.27, "Sr–O": 2.56}, "neighbours": {"Sr": "6 O (2 at 2.56 and 4 at 2.58 Å) [SrO₆ octahedron, angles 77 to 103°]", "Bi": "6 O at 2.27 Å [BiO₆ octahedron]", "O1": "6 Sr at 2.56 Å", "O2": "1 Bi at 2.27 Å and 4 Sr at 2.58 Å"}, "shortest_distances_of_other_pairs_Å": {"Sr–Sr": 3.62, "Sr–Bi": 3.62}, "lowest_mixture_of_other_formulas": [{"formula": "SrO", "space_group": "Fm-3m", "share_of_atoms": 0.533, "formation_energy_eV_per_atom": -2.976, "structure_is_from": "the Materials Project"}, {"formula": "Sr6Bi2O11", "space_group": "P1", "share_of_atoms": 0.317, "formation_energy_eV_per_atom": -2.376, "structure_is_by_analogy": true}, {"formula": "Sr2Bi2O5", "space_group": "Pnma", "share_of_atoms": 0.15, "formation_energy_eV_per_atom": -2.13, "structure_is_from": "the Materials Project"}], "energy_above_that_mixture_meV_per_atom": 34}, "structure": {"cell": {"a": 10.247}, "sites": [["Sr", "24d", 0, 0.25, 0.25], ["Bi", "4a", 0, 0, 0], ["O", "8c", 0.25, 0.25, 0.25], ["O", "24e", 0.2218, 0, 0]], "relaxed_in": "r²SCAN", "before_relaxation": {"source": "a calculated one from the Alexandria database", "space_group": "Fm-3m", "cell": {"a": 10.337}, "sites": [["Sr", "24d", 0, 0.25, 0.25], ["Bi", "4a", 0, 0, 0], ["O", "8c", 0.25, 0.25, 0.25], ["O", "24e", 0.2228, 0, 0]]}}, "notes_on_the_results": {"notes": ["The relaxed crystal is itself among the listed phases, one from Alexandria.", "The magnetic order is undecided, since the lowest states are too close to rank with confidence.", "Its Fermi level lies about 1.0 eV above a gap of about 1.0 eV, with 1 electron between them for every 15 atoms, and about 0.5 eV below a gap of about 2.3 eV, with 1 hole between them for every 15 atoms.", "By the formula's charges, its Bi has a partly filled s shell, so in the real crystal those ions may split into two valences, and have no moments. In our tests the lowest forms of BaBiO₃, SrBiO₃ and BiO₂ had two Bi sites and no moments."]}, "run_times": {"relaxation_and_ground_state": ["The learned potential PET-MAD, first guess at the structure, which DFT may not use (15 atoms): 12 s on 4 vCPUs (AMD EPYC).", "r²SCAN single point, 6 runs (15 atoms): from 4 s (4×4×4 k-mesh, light settings) to 47 s (7×7×7 k-mesh, spin-polarised) on 4 vCPUs, summing to 94 s.", "r²SCAN relaxation (15 atoms, 5×5×5 k-mesh, spin-polarised, 3 steps): 6 s on 16 vCPUs (AMD EPYC).", "r²SCAN single point with band energies, 3 runs (15 atoms, 7×7×7 k-mesh, spin-polarised): from 15 s (bands at 6 k-points) to 47 s (bands at 47 k-points) on 4 vCPUs, summing to 84 s.", "r²SCAN single point with density of states (15 atoms, 4×4×4 k-mesh, 8×8×8 k-mesh for the density of states, spin-polarised): 20 s on 4 vCPUs (Intel Xeon Platinum 8488C).", "r²SCAN+SOC single point with density of states (15 atoms, 4×4×4 k-mesh, 8×8×8 k-mesh for the density of states): 2.1 min on 16 vCPUs (Intel Xeon).", "Together these used 50 vCPU-minutes."]}}